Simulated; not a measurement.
{"series": "Substitutes for B, and its vacancy, at the 30° Shockley partial (B core) in BP", "what_changes": "the defect", "about": "These values are gathered from the members' own records, and the series may have further members that aren't given here. A pair of members is compared in the methods that have both. The methods disagree on it if two put it in opposite orders, each by more than any stated margin, and it's otherwise too close to tell if one is within that margin. Signs are counted likewise. A percentage is null where the mean size is within the margin. Agreement between methods doesn't show that they're right.", "quantities": [{"quantity": "the binding energy at the best place found, with the Fermi level at mid-gap unless a note says otherwise, in eV (positive for attraction)", "methods_and_checks": ["Plane-wave PAW DFT, on periodic arrays of dislocations 1 to 4 nm apart. r²SCAN relaxed the structures, and the other methods are single points. This kind of calculation missed its small check against measurements. In Si, r²SCAN binds neutral O 44% and neutral B 90% more strongly than measured, and neutral Au 53% more weakly, though measurements average over sites. A weaker check of sites, mostly against images of nitride alloys, passed with 9 of 10: in eight cases in GaN, AlN and diamond (four from one experiment) r²SCAN puts the solute on the observed side of the core, as its size alone would, and in GaN it picks the dislocation that gathers more Al, but not the one that gathers more Mg. Binding energies in other hosts, and the charge levels, are unchecked."], "members": [{"member": "vacancy", "r²SCAN": 1.78, "HSE06": 1.83, "dielectric-dependent r²SCAN hybrid": 1.82}, {"member": "Be", "note": "Its charge is −1 at the core and −1 in the perfect crystal. Its record lists doubts.", "r²SCAN": 0.28, "HSE06": 0.28, "dielectric-dependent r²SCAN hybrid": 0.28}, {"member": "C", "note": "Its charge is +1 at the core and +1 in the perfect crystal. Its record lists doubts.", "r²SCAN": 0.95, "HSE06": 0.97, "dielectric-dependent r²SCAN hybrid": 0.98}, {"member": "Mg", "note": "Its charge is 0 at the core and −1 in the perfect crystal.", "r²SCAN": 1.36, "HSE06": 1.26, "dielectric-dependent r²SCAN hybrid": 1.38}, {"member": "Al", "r²SCAN": 0.94, "HSE06": 0.95, "dielectric-dependent r²SCAN hybrid": 0.96}, {"member": "Si", "note": "Its charge is +1 at the core and +1 in the perfect crystal. Its record lists doubts.", "r²SCAN": 1.08, "HSE06": 1.12, "dielectric-dependent r²SCAN hybrid": 1.1}, {"member": "P", "note": "Its charge is +2 at the core and +2 in the perfect crystal. Its record lists doubts.", "r²SCAN": 1.8, "HSE06": 1.85, "dielectric-dependent r²SCAN hybrid": 1.85}, {"member": "Ti", "note": "Its charge is +1 at the core and 0 in the perfect crystal. Its record lists doubts.", "r²SCAN": 2.57, "HSE06": 2.46, "dielectric-dependent r²SCAN hybrid": 2.52}, {"member": "Cr", "r²SCAN": 1.81, "HSE06": 1.78, "dielectric-dependent r²SCAN hybrid": 1.81}, {"member": "Mn", "note": "Its charge is 0 at the core and −1 in the perfect crystal.", "r²SCAN": 1.88, "HSE06": 1.8, "dielectric-dependent r²SCAN hybrid": 1.85}, {"member": "Ni", "note": "Its charge is 0 at the core and −1 in the perfect crystal.", "r²SCAN": 1.59, "HSE06": 1.57, "dielectric-dependent r²SCAN hybrid": 1.55}, {"member": "Cu", "note": "Its charge is 0 at the core and −1 in the perfect crystal.", "r²SCAN": 1.39, "HSE06": 1.43, "dielectric-dependent r²SCAN hybrid": 1.39}, {"member": "Ga", "r²SCAN": 0.83, "HSE06": 0.86, "dielectric-dependent r²SCAN hybrid": 0.85}, {"member": "Ge", "note": "Its charge is +1 at the core and +1 in the perfect crystal. Its record lists doubts.", "r²SCAN": 1.14, "HSE06": 1.16, "dielectric-dependent r²SCAN hybrid": 1.16}, {"member": "As", "note": "Its charge is +2 at the core and +2 in the perfect crystal. The guest has left its site and is bonded to B, as when it changes places with a neighbour, both at the core and in the perfect crystal. Its record lists doubts.", "r²SCAN": 1.98, "HSE06": 2.03, "dielectric-dependent r²SCAN hybrid": 2.03}, {"member": "Cd", "note": "Its charge is 0 at the core and −1 in the perfect crystal.", "r²SCAN": 1.37, "HSE06": 1.29, "dielectric-dependent r²SCAN hybrid": 1.37}, {"member": "In", "r²SCAN": 1.27, "HSE06": 1.27, "dielectric-dependent r²SCAN hybrid": 1.28}, {"member": "Sn", "note": "Its charge is +1 at the core and +1 in the perfect crystal. Its record lists doubts.", "r²SCAN": 1.4, "HSE06": 1.4, "dielectric-dependent r²SCAN hybrid": 1.41}, {"member": "Au", "r²SCAN": 2.19, "HSE06": 2.26, "dielectric-dependent r²SCAN hybrid": 2.26}], "agreement": {"margin": 0.03, "all methods": {"on_each_member's_sign": {"agree": 19, "disagree": 0}, "on_each_pair's_order": {"agree": 156, "disagree": 1, "too_close_to_tell": 14}}, "HSE06 against r²SCAN": {"on_each_member's_sign": {"agree": 19, "disagree": 0}, "on_each_pair's_order": {"agree": 157, "disagree": 1, "too_close_to_tell": 13}, "mean_difference": -0.00211, "mean_absolute_difference_as_percent_of_the_mean_size": 2.9, "mean_absolute_difference_in_changes_between_members_as_percent_of_their_mean_size": 10.0}, "dielectric-dependent r²SCAN hybrid against r²SCAN": {"on_each_member's_sign": {"agree": 19, "disagree": 0}, "on_each_pair's_order": {"agree": 159, "disagree": 0, "too_close_to_tell": 12}, "mean_difference": 0.0126, "mean_absolute_difference_as_percent_of_the_mean_size": 1.7, "mean_absolute_difference_in_changes_between_members_as_percent_of_their_mean_size": 5.5}}}]}